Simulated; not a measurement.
{"formula": "Ag2GaBSe4", "space_group": "I-4", "property": "phonon spectrum", "method": {"name": "harmonic phonons by finite displacements in r²SCAN", "program": "The DFT code for the forces and phonopy 4.13 for the dynamical matrices, with our own scripts for the force constants, their interpolation and the sums", "known_error": "In our tests of r²SCAN on insulators without moments, the highest optical frequency at Γ, without any longitudinal shift, was typically 1.3% from the measured one (91 crystals) and the entropy at 298 K 1.2% (62), with nine in ten within about 6 and 4%, but one soft polar mode was 30% too low. Those tests had phonopy's usual interpolation, and not this one, which hasn't been tested against measurement. It's least sure for the softest sound waves, which it can make too stiff or too soft, and so for the displacements, above all in layers, chains or molecules."}, "notes": ["The force constants are from frozen waves at 4 distinct wavevectors, on a superlattice that is at least 11 Å across.", "The LO–TO splitting is from Born charges and ε∞ found by perturbation theory with r²SCAN.", "The optical frequencies at Γ are without the shift of the longitudinal modes.", "The sums over the modes are given whether or not the crystal survives to each temperature, and leave out anharmonicity and thermal expansion.", "An instability between the calculated wavevectors could be missed, as could a weak one to a uniform strain.", "The Debye temperature is that of a Debye spectrum with the same mean frequency, and can lie far from the usual one, which rests on the sound waves.", "Wavevectors q are in the reciprocal axes of the conventional cell.", "The remaining notes are on the crystal's structure and ground state.", "r²SCAN puts Cu's and Ag's filled d levels too high, so such a compound's gap is typically 0.6 to 1.1 eV too narrow, and can close."], "structure": {"cell": {"a": 5.883, "c": 10.154}, "sites": [["Ag", "2a", 0, 0, 0], ["Ag", "2c", 0, 0.5, 0.25], ["Ga", "2b", 0, 0, 0.5], ["B", "2d", 0, 0.5, 0.75], ["Se", "8g", 0.1935, 0.2786, 0.6366]], "relaxed_in": "r²SCAN", "starting_structure": "a calculated one from the Alexandria database"}, "values": {"has_imaginary_modes": false, "highest_frequency_cm-1": 564, "optical_frequencies_at_gamma_cm-1": [22, 22, 57, 67, 97, 97, 141, 141, 158, 162, 175, 175, 180, 195, 232, 246, 246, 246, 513, 536, 536], "highest_longitudinal_frequency_at_gamma_cm-1": 550, "frequencies_at_zone_boundary_cm-1": {"q = (0, 0, 1)": [26, 26, 51, 51, 52, 52, 96, 96, 119, 132, 140, 140, 163, 166, 166, 174, 206, 212, 249, 249, 262, 524, 555, 555], "q = (1/2, 0, 1/2)": [27, 38, 46, 51, 60, 71, 85, 96, 112, 117, 128, 146, 155, 170, 175, 193, 196, 224, 244, 250, 259, 511, 549, 552], "q = (1/2, 1/2, 0)": [36, 38, 42, 45, 52, 54, 86, 98, 117, 134, 141, 152, 156, 161, 167, 190, 212, 215, 246, 247, 260, 527, 540, 564]}, "dispersion_cm-1": {"(ζ, 0, 0)": {"ζ = 0": [0, 0, 0, 22, 22, 57, 67, 97, 99, 141, 147, 158, 162, 175, 178, 180, 195, 232, 246, 246, 255, 513, 536, 550], "ζ = 1/4*": [22, 27, 30, 38, 51, 63, 73, 92, 97, 129, 138, 156, 164, 171, 177, 188, 196, 229, 244, 249, 256, 512, 541, 551], "ζ = 1/2*": [35, 38, 44, 51, 63, 70, 88, 95, 101, 117, 128, 145, 161, 170, 175, 192, 198, 222, 245, 250, 258, 513, 549, 552], "ζ = 3/4*": [32, 38, 48, 50, 56, 59, 92, 97, 117, 123, 135, 145, 160, 165, 170, 182, 205, 214, 249, 250, 259, 519, 553, 554], "ζ = 1": [26, 26, 51, 51, 52, 52, 96, 96, 119, 132, 140, 140, 163, 166, 166, 174, 206, 212, 249, 249, 262, 524, 555, 555]}, "(ζ, ζ, 0)": {"ζ = 0": [0, 0, 0, 22, 22, 57, 67, 97, 99, 141, 147, 158, 162, 175, 178, 180, 195, 232, 246, 246, 255, 513, 536, 550], "ζ = 1/8*": [15, 19, 29, 30, 41, 60, 70, 94, 98, 135, 141, 157, 164, 173, 175, 186, 196, 231, 245, 247, 256, 513, 539, 550], "ζ = 1/4*": [25, 33, 37, 39, 64, 67, 82, 87, 98, 122, 140, 154, 163, 166, 174, 194, 197, 227, 244, 248, 257, 516, 544, 552], "ζ = 3/8*": [34, 39, 41, 43, 58, 61, 84, 97, 109, 126, 140, 155, 157, 161, 171, 193, 203, 221, 245, 247, 259, 523, 541, 560], "ζ = 1/2": [36, 38, 42, 45, 52, 54, 86, 98, 117, 134, 141, 152, 156, 161, 167, 190, 212, 215, 246, 247, 260, 527, 540, 564]}, "(0, 0, ζ)": {"ζ = 0": [0, 0, 0, 22, 22, 58, 67, 97, 97, 141, 141, 162, 169, 175, 175, 180, 196, 232, 246, 246, 255, 524, 536, 536], "ζ = 1/4*": [11, 11, 28, 28, 29, 57, 68, 97, 97, 141, 141, 161, 165, 174, 174, 185, 193, 230, 247, 247, 256, 523, 538, 538], "ζ = 1/2*": [18, 18, 39, 39, 47, 56, 78, 96, 96, 141, 141, 155, 163, 171, 171, 185, 193, 224, 248, 248, 259, 523, 545, 545], "ζ = 3/4*": [24, 24, 49, 49, 50, 53, 96, 96, 101, 140, 140, 144, 163, 168, 168, 177, 200, 217, 249, 249, 261, 523, 552, 552], "ζ = 1": [26, 26, 51, 51, 52, 52, 96, 96, 119, 132, 140, 140, 163, 166, 166, 174, 206, 212, 249, 249, 262, 524, 555, 555]}}, "density_of_states": {"bin_width_cm-1": 40, "percent_of_modes": [10, 15, 13, 14, 16, 6, 12, 0, 0, 0, 0, 0, 3, 9, 0]}, "mean_frequency_cm-1": 185, "mean_frequency_by_element_cm-1": {"Ag": 73, "Ga": 172, "B": 515, "Se": 163}, "debye_temperature_of_the_mean_frequency_K": 356, "widest_gap_cm-1": 250, "branch_groups": [{"branches": 18, "range_cm-1": [0, 232], "kinetic_energy_percent": {"Se": 56, "Ag": 33}}, {"branches": 3, "range_cm-1": [243, 261], "kinetic_energy_percent": {"Se": 59, "Ga": 41}}, {"branches": 1, "range_cm-1": [511, 527], "kinetic_energy_percent": {"B": 95}}, {"branches": 2, "range_cm-1": [536, 564], "kinetic_energy_percent": {"B": 94}}], "zero_point_energy_meV_per_atom": 34.5, "vibrational_free_energy_meV_per_atom": {"50 K": 33, "100 K": 27, "200 K": 4, "298 K": -29, "600 K": -173, "1000 K": -422}, "vibrational_entropy_J_per_K_mol_atoms": {"50 K": 6.7, "100 K": 15.3, "200 K": 28.1, "298 K": 36.8, "600 K": 53.4, "1000 K": 65.9}, "isochoric_heat_capacity_J_per_K_mol_atoms": {"50 K": 9.1, "100 K": 15.8, "200 K": 20.8, "298 K": 22.7, "600 K": 24.3, "1000 K": 24.7}, "isochoric_specific_heat_at_298_K_J_per_g_K": 0.297, "mean_on_site_force_constant_N_per_m": {"Ag": 48, "Ga": 148, "B": 175, "Se": 152}, "rms_displacement_along_one_axis_at_298_K_Å": {"Ag": 0.172, "Ga": 0.107, "B": 0.102, "Se": 0.113}, "rms_displacement_along_one_axis_at_0_K_Å": {"Ag": 0.054, "Ga": 0.044, "B": 0.061, "Se": 0.043}, "rms_displacement_by_axis_at_298_K_Å": {"Ag": {"c": 0.172, "perpendicular to c": 0.172}, "Ga": {"c": 0.106, "perpendicular to c": 0.108}, "B": {"c": 0.103, "perpendicular to c": 0.101}, "Se": {"c": 0.126, "perpendicular to c": 0.107}}}, "ground_state": {"method": "r²SCAN", "program": "dft", "energy_above_hull_meV_per_atom": 29, "magnetic_order": "none"}, "notes_on_the_results": {"notes": ["For the interpolation, each force constant, apart from the dipoles' part, which is summed by Ewald's method, is shared among its pair's periodic images, with weights that fall as the seventh power of their distance, and the shares are then adjusted to meet Born and Huang's conditions of rotational invariance and zero stress. That leaves the modes at the superlattice's own wavevectors as they were calculated.", "The zone's boundary is listed only where a wave doubles the cell. The softest mode there has 67% of its kinetic energy on Ag and 33% on Se, and moves the atoms mostly perpendicular to c. Ag moves furthest.", "The dispersion's lines are in the reciprocal axes of the conventional cell, and run from Γ up to the wave that doubles the primitive cell. A point with * is interpolated, which is least sure for the lowest branches, and can make a real mode imaginary, or an imaginary one real. At ζ = 0 the longitudinal modes have their shift for that direction."]}, "run_times": {"this_property": ["r²SCAN single point, 15 runs (8 atoms, 128 k-points): 18 to 39 s each on 4 vCPUs (AMD EPYC), summing to 7.4 min.", "r²SCAN single point, 44 runs (16 atoms, 64 k-points): 13 to 35 s each on 16 vCPUs (AMD EPYC), summing to 15 min.", "r²SCAN DFPT permittivity and Born charges with their ground state (8 atoms, 128 k-points, 432-point k-mesh for the density and further k-points of its own for the field's response): 3.4 min on 4 vCPUs (Intel Xeon 6975P-C).", "phonopy, phonon spectrum and thermal properties from given force constants (8 atoms): 2 s on 4 vCPUs (AMD EPYC).", "phonopy, phonon spectrum and thermal properties from given force constants (8 atoms): 7 s on 1 vCPU (Intel Xeon).", "phonopy, phonon density of states from given force constants (8 atoms): 3 s on 1 vCPU (Intel Xeon).", "phonopy, phonon dispersion from given force constants (8 atoms): 1 s on 1 vCPU (Intel Xeon).", "Together these used 4.7 vCPU-hours."]}}